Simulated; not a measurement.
{"formula": "K4MgCdSn2", "space_group": "P-6m2", "property": "electric field gradients and quadrupole couplings", "method": {"name": "r²SCAN", "program": "dft", "known_error": "In our tests on 74 crystals, 83 quadrupole couplings of various elements lay typically 10% from the measured ones, and within 25% four times in five, though small ones can be far off."}, "notes": ["The gradients are for atoms at rest. Vzz is the tensor's principal value of largest size. A coupling is the size of eQVzz/h, for the isotope's tabulated quadrupole moment Q (Stone, IAEA, INDC(NDS)-0833, 2021). A site's number counts its element's sites in the structure's order.", "Spin–orbit coupling is left out, which can move the gradients at and beside Sn. In our tests it moved some heavy elements' by next to nothing, and Bi's in Bi₂Se₃ by over half.", "The remaining notes are on the crystal's structure and ground state.", "The ground state's two gaps alone don't show whether spin–orbit coupling has inverted the bands."], "caution": "The crystal's structure or ground state is in some doubt; see the notes after the results.", "values": {"sites": {"K1": {"Vzz_1e21_V_per_m2": 0.31, "asymmetry": 0.0, "isotope": "39K", "quadrupole_coupling_size_MHz": 0.451, "highest_NQR_line_MHz": 0.225}, "K2": {"Vzz_1e21_V_per_m2": 0.07, "asymmetry": 0.0, "isotope": "39K", "quadrupole_coupling_size_MHz": 0.098, "highest_NQR_line_MHz": 0.049}, "Mg": {"Vzz_1e21_V_per_m2": 2.7, "asymmetry": 0.0, "Vzz_axis": "along c", "isotope": "25Mg", "quadrupole_coupling_size_MHz": 13.0, "highest_NQR_line_MHz": 3.9}, "Cd": {"Vzz_1e21_V_per_m2": 16.5, "asymmetry": 0.0}, "Sn1": {"Vzz_1e21_V_per_m2": 2.74, "asymmetry": 0.0}, "Sn2": {"Vzz_1e21_V_per_m2": -7.72, "asymmetry": 0.0}}}, "structure": {"cell": {"a": 5.238, "c": 12.176}, "sites": [["K", "2g", 0, 0, 0.3388], ["K", "2h", "1/3", "2/3", 0.165], ["Mg", "1e", "2/3", "1/3", 0], ["Cd", "1f", "2/3", "1/3", 0.5], ["Sn", "1a", 0, 0, 0], ["Sn", "1d", "1/3", "2/3", 0.5]], "relaxed_in": "r²SCAN", "starting_structure": "a calculated one from the Open Quantum Materials Database"}, "ground_state": {"method": "r²SCAN", "program": "dft", "energy_above_hull_meV_per_atom": 23, "magnetic_order": "none"}, "notes_on_the_results": {"notes": ["At K1, K2, Cd, Sn1 and Sn2, a coarser mesh of k-points may change the gradient by up to a quarter, or by 0.04 × 10²¹ V/m² where it is small.", "The remaining notes are on the crystal's structure and ground state.", "The ground state's bands, in r²SCAN, touch or overlap only slightly, and that functional can close a real gap."]}, "run_times": {"this_property": ["r²SCAN single point with electric field gradients (8 atoms, 1,792 k-points): 16 s on 16 vCPUs (Intel Xeon).", "r²SCAN single point with electric field gradients (8 atoms, 864 k-points): 39 s on 4 vCPUs (Intel Xeon).", "Together these used 6.9 vCPU-minutes."]}}